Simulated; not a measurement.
{"film": "amorphous In–Ga–Zn oxide (In:Ga:Zn = 3:1:2)", "defect": "one H in an oxygen vacancy", "method": "Plane-wave PAW DFT in VASP 6.6.1, with the potentials In_d, Ga_d_GW, Zn, O and H, at 450 eV, in a periodic amorphous cell of about 72 metal atoms, made self-consistent at the one k-point (¼, ¼, ¼). Each run begins with a rough one in PBEsol, which in a charged cell gives a BRMIX warning, as it starts from neutral atoms. Every run is a single point at a structure that r²SCAN relaxed in our DFT code, in a cell that a learned potential had quenched. A defect's structure is a minimum from a search about one site. It needn't be the lowest there, nor its charge the stable one. The cell has one defect for about 100 O, and a uniform background cancels any charge. Its O are matched to the perfect film's by the least movement, which also names any vacant site, and a distance from the defect is from the nearest of that site and its H. r²SCAN and LAK are meta-GGAs, and HSE06 is a screened hybrid. A quadrupole coupling, as NMR sees it, is C_Q = eQV_zz/h, where V_zz is the largest principal value in size of the electric field gradient at the nucleus, with the atoms at rest and no spin. η is that tensor's asymmetry, from 0 to 1, and near 1 the sign of C_Q means little. Q is 2.85783 for ²H, −25.58 for ¹⁷O, 772 for ¹¹⁵In, 107 for ⁷¹Ga and 122 for ⁶⁷Zn, in mb (Pyykkö, Mol. Phys. 116, 1328, 2018), the last good to 8%. The cores are frozen, so their polarisation is left out. The atoms described are any H, any hydroxyl's O, the nearest metal to any H on metal and, where electrons are trapped, the nearby metal or pair of metals whose spheres gain most s electrons in r²SCAN. Beside an H, those must also match the metals that hold the electrons in our DFT code. If that leaves no O or no metal, the most changed one is added, which is that within 4 Å whose 1s level the defect moves most, up or down. In, Ga and Zn count as bonded to O within 2.65, 2.35 and 2.5 Å, and to H within 2.45, 2.2 and 2.25, and H to O within 1.3.", "film's_making": "The film is modelled by 7 cubic, periodic and stoichiometric cells of 168 atoms, with no surface and no hydrogen of their own. A learned potential cooled each from a melt, at 10 K/ps from 1,900 to 700 K, at no pressure. 1 more of this film's cells was dropped for beginning to crystallise. r²SCAN relaxed the cells to zero pressure, though a cube keeps a shear stress of about 1 GPa, and aged them: it put a vacancy (neutral, and +2) or a proton at each O, or a hydride beside each metal atom, relaxed, undid that and relaxed again, and kept any form that was over 0.04 eV lower with no O–O or metal–metal bond. A wider search can still find lower ones. A sputtered or ALD film isn't made so, and its structure may differ.", "known_errors": "Against PySCF's r²SCAN with all electrons in 11 small molecules, the gradients at In, Ga and Zn were on average 10 to 12% too small with the usual potentials, and 2 to 4% with semicore ones, which free the next s and p shells. With either they were about 4% too small at O, and 3% too large at H. In four cells of amorphous InGaZnO₄, semicore potentials raised In's by 10%, Ga's by 9% and Zn's by 4%. No value here is corrected for that. In five defects' cells with the usual potentials, a cutoff of 600 eV or four k-points moved an element's in r²SCAN by under 1% on average. No larger cell was tried, and no second code has repeated a film.", "lab_check": "Against seven measured couplings of Zn, Ga and O in crystalline oxides and hydroxides, r²SCAN's median miss was 20%, which misses our bar of 15%, LAK's 20% and HSE06's 18%. r²SCAN's were 20 to 26% too small at three Ga, 43% at the one Zn, and up to 17% too large at three O. With semicore potentials, which we tried afterwards, its median miss was 18%. We found none at In or H, or in a film.", "series": "Quadrupole couplings: single H atoms in oxygen vacancies in amorphous In–Ga–Zn oxide (In:Ga:Zn = 3:1:2)", "cell": {"name": "cell 3, site 82", "atoms_with_no_defect": "In36 Ga12 Zn24 O96", "side_Å": 13.04, "film's_density_g/cm³": 6.19}, "charge": "−1", "hydrogen_is": "H on metal", "metals_about_the_vacant_site_in_the_perfect_film": "In3", "atoms_within_4_Å_of_the_defect_or_described_below,_by_their_numbers_in_this_cell,_xyz_in_Å": "the vacant site: -0.57 -1.91 0.20; H 167: 0.00 0.00 0.00; Ga 40: 0.11 1.63 0.09; In 19: 0.78 -2.66 -0.60; In 26: -1.21 -2.49 1.71; In 18: -1.73 -0.61 -1.13; O 75: -1.13 1.31 -1.69; O 135: 2.07 1.44 0.40; O 124: -2.82 -0.67 0.72; O 72: -1.01 1.99 1.48; O 83: -0.12 -1.54 -2.47; O 158: 2.40 -1.23 -0.67; O 119: -0.43 -4.22 -1.71; Ga 38: 2.84 0.51 -1.05; O 76: -0.71 -4.93 1.12; O 96: -1.37 -0.88 3.12; O 85: 2.12 -3.56 0.95; O 93: -2.93 -2.08 -2.22; O 79: 0.43 3.26 -0.82; O 132: 1.99 0.82 -2.69; In 35: -2.49 0.74 2.30; O 100: -0.01 -3.45 3.33; Ga 42: -1.32 -5.33 -0.55; O 99: -2.85 -3.73 2.32; O 84: 2.08 -1.18 2.84; In 13: 0.19 2.46 -2.79; Ga 43: 1.10 -0.60 -3.52; Zn 59: 1.03 -4.75 2.08; In 1: -1.40 -3.19 -3.34; In 28: 3.19 -1.82 1.19; O 80: -3.56 0.56 -1.67", "about_this_form": ["A wider search in r²SCAN has since found a lower form at this site and charge.", "Its H is bonded as at charge +1, and metals nearby trap the two further electrons. Except in Ga-rich films with no In, such forms nearly always lie over their site's form at +1 in HSE06, even with the Fermi level at the conduction edge."], "nuclei": [{"nucleus": "²H of atom 167", "is": "an H on metal", "neighbours_(and_how_many_O_each_metal_has)": "Ga at 1.64 Å (4 O), In at 2.16 Å (5 O); nearest O at 2.42 and 2.56 Å", "C_Q_MHz": {"r²SCAN": 0.056, "LAK": 0.058, "HSE06": 0.057}, "η": {"r²SCAN": 0.35, "LAK": 0.34, "HSE06": 0.34}}, {"nucleus": "¹⁷O of atom 80", "is": "the most changed O within 4 Å", "neighbours_(and_how_many_O_each_metal_has)": "Ga at 1.93 Å (5 O), In at 2.18 Å (6 O), In at 2.20 Å (6 O), In at 2.23 Å (5 O)", "from_the_defect_Å": 3.97, "in_the_perfect_film": "Ga at 1.85 Å (4 O), In at 2.19 Å (6 O), In at 2.28 Å (6 O), In at 2.36 Å (6 O)", "moved_from_there_Å": 0.22, "in_the_perfect_film_in_r²SCAN": {"C_Q_MHz": -4.04, "η": 0.54}, "C_Q_MHz": {"r²SCAN": -3.1, "LAK": -3.01, "HSE06": -3.19}, "η": {"r²SCAN": 0.54, "LAK": 0.53, "HSE06": 0.51}}, {"nucleus": "⁷¹Ga of atom 40", "is": "the nearest metal to an H on metal", "neighbours": "O at 1.82, 1.89, 2.00 and 2.20 Å; H at 1.64 Å; nearest metal In at 3.00 Å", "from_the_defect_Å": 1.64, "in_the_perfect_film": "O at 1.80, 1.85, 1.85 and 1.90 Å; nearest metal In at 2.93 Å", "moved_from_there_Å": 0.25, "in_the_perfect_film_in_r²SCAN": {"C_Q_MHz": -16.2, "η": 0.2}, "C_Q_MHz": {"r²SCAN": 27.1, "LAK": 27.2, "HSE06": 27.8}, "η": {"r²SCAN": 0.51, "LAK": 0.52, "HSE06": 0.5}}, {"nucleus": "¹¹⁵In of atom 26", "is": "a metal with a share of the trapped electrons", "neighbours": "O at 2.14, 2.14, 2.23, 2.56 and 2.62 Å; nearest metal In at 3.05 Å", "from_the_defect_Å": 1.74, "in_the_perfect_film": "O at 2.03, 2.08, 2.10, 2.16 and 2.49 Å; nearest metal Zn at 3.25 Å", "moved_from_there_Å": 0.31, "s_electrons_gained_in_r²SCAN": 0.11, "in_the_perfect_film_in_r²SCAN": {"C_Q_MHz": 210, "η": 0.72}, "C_Q_MHz": {"r²SCAN": -202, "LAK": -221, "HSE06": -218}, "η": {"r²SCAN": 0.97, "LAK": 0.88, "HSE06": 0.95}}, {"nucleus": "¹¹⁵In of atom 19", "is": "a metal with a share of the trapped electrons", "neighbours": "O at 2.16, 2.23, 2.27, 2.28 and 2.36 Å; nearest metal In at 3.05 Å", "from_the_defect_Å": 1.74, "in_the_perfect_film": "O at 2.05, 2.13, 2.16, 2.20, 2.23 and 2.23 Å; nearest metal In at 3.12 Å", "moved_from_there_Å": 0.35, "s_electrons_gained_in_r²SCAN": 0.08, "in_the_perfect_film_in_r²SCAN": {"C_Q_MHz": -177, "η": 0.71}, "C_Q_MHz": {"r²SCAN": -149, "LAK": -161, "HSE06": -161}, "η": {"r²SCAN": 0.62, "LAK": 0.59, "HSE06": 0.6}}], "other_atoms_within_4_Å": {"columns": "the atom (and its neighbours), its distance from the defect in Å, C_Q in MHz in the perfect film in r²SCAN, the same here in r²SCAN, LAK and HSE06, and η here in r²SCAN", "rows": ["In 18 (5 O and 1 H, was 6 O) 2.16 209 -126 -126 -131 0.71", "O 75 (In2Ga2, was In2Ga) 2.42 5.10 -2.15 -1.87 -2.36 0.95", "O 135 (Ga3) 2.55 6.15 5.97 5.58 6.17 0.52", "O 124 (In4, was In3) 2.63 3.08 3.36 3.07 3.57 0.66", "O 72 (In2Ga) 2.68 5.23 4.35 3.96 4.61 0.81", "O 83 (In3Ga) 2.73 -3.05 -2.94 -2.78 -3.06 0.33", "O 158 (In2Ga) 2.78 4.68 4.58 4.24 4.86 0.51", "O 119 (In3Ga) 2.99 2.19 1.54 1.51 -1.63 0.99", "Ga 38 (4 O) 3.07 -14.3 -12.1 -12.2 -12.7 0.37", "O 76 (In2GaZn) 3.16 3.51 4.35 4.18 4.54 0.45", "O 96 (In2Zn) 3.20 2.90 3.47 3.04 3.70 0.36", "O 85 (In3Zn) 3.24 1.18 1.77 1.62 1.85 0.51", "O 93 (In4) 3.38 3.45 3.28 3.10 3.45 0.52", "O 79 (In2Ga) 3.39 5.05 5.70 5.29 5.97 0.43", "O 132 (In2Ga2) 3.44 3.72 -2.76 -2.61 -2.87 0.84", "In 35 (5 O) 3.47 148 166 162 176 0.12", "O 100 (In3Zn) 3.54 -1.21 -1.62 -1.54 -1.70 0.78", "Ga 42 (4 O) 3.58 10.6 -9.5 -9.5 -10.0 0.79", "O 99 (In3, was In4) 3.61 -2.74 3.22 3.02 3.38 0.83", "O 84 (In3) 3.71 4.14 4.06 3.57 4.38 0.62", "In 13 (5 O, was 6 O) 3.72 -220 -333 -333 -351 0.56", "Ga 43 (4 O) 3.74 14.3 11.3 11.5 11.9 0.90", "Zn 59 (5 O) 3.76 13.0 12.1 12.4 12.3 0.88", "In 1 (6 O) 3.85 -161 195 194 204 0.81", "In 28 (5 O) 3.86 269 240 238 251 0.87"]}, "run_times": ["r²SCAN ground state, with core levels and field gradients, in VASP, 2 runs (168 atoms): 530 to 614 s each on 16 vCPUs (AMD EPYC, Intel Xeon).", "LAK ground state, with core levels and field gradients, in VASP (168 atoms): 591 s on 16 vCPUs (AMD EPYC).", "HSE06 ground state, with core levels and field gradients, in VASP (168 atoms): 2,870 s on 16 vCPUs (Intel Xeon)."]}